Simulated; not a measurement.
{"formula": "KCuNpS3", "space_group": "Cmcm", "property": "a calculation that gave no result", "of": {"calculation": "the electrons' response", "settings": {"functional": "hse06"}}, "method": {"name": "the electrons' response in HSE06, for the crystal as relaxed in r²SCAN", "program": "dft"}, "notes": ["The remaining notes are on the crystal's structure and ground state.", "A partly filled 5f shell has several states in r²SCAN, and a calculation can end in one that is up to 0.1 eV per atom above the lowest, with another gap and another ranking of the magnetic orders.", "The ground state's moments on neptunium are the spins alone, without the orbital moments that spin–orbit coupling brings. The real moments on neptunium, and their order, may be quite different, or they may vanish.", "r²SCAN puts the filled 5f levels of neptunium too high and the empty ones too low, so the real gap may be much wider than r²SCAN's.", "r²SCAN can choose the wrong magnetic order, or give one to a crystal that really has none."], "caution": "The crystal's structure or ground state is in some doubt; see the notes after the results.", "structure": {"cell": {"a": 3.982, "b": 13.916, "c": 10.31}, "sites": [["K", "4c", 0, 0.2569, 0.25], ["Cu", "4c", 0, 0.5329, 0.25], ["Np", "4a", 0, 0, 0], ["S", "4c", 0, 0.939, 0.25], ["S", "8f", 0, 0.3768, 0.5644]], "relaxed_in": "r²SCAN", "starting_structure": "a measured one from the Crystallography Open Database"}, "ground_state": {"method": "r²SCAN", "program": "dft", "energy_above_hull_meV_per_atom": 0, "magnetic_order": "ferromagnetic", "kind_of_order_is_decided_in_this_method": false}, "notes_on_the_results": {"notes": ["The hybrid's run starts from a semilocal one with whole bands filled, and that did not reach self-consistency, as can happen where it has no gap.", "The remaining notes are on the crystal's structure and ground state.", "The magnetic order is undecided, since the states that were compared may fill their orbitals differently.", "An earlier run with moments ended about 31 meV per atom below the ground state that is given, in a state of the electrons that the final runs didn't find again. So the crystal's energy is probably too high by about that, and the differences between its magnetic orders are in doubt."]}, "run_times": {"this_calculation": ["HSE06 single point (12 atoms, 48 k-points, spin-polarised): 11 min on 16 vCPUs (Intel Xeon).", "HSE06 DFPT permittivity and Born charges with their ground state, with its SCF unconverged, 2 runs (12 atoms, 48 k-points, spin-polarised): 2.5 to 5.0 min each on 32 vCPUs (Intel Xeon).", "Together these used 7.0 vCPU-hours."]}}